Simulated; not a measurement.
{"formula": "Rb2PuBr2Cl4", "space_group": "C2/m", "property": "orbital make-up of the electronic states", "method": {"name": "r²SCAN+U (U = 1 eV on Pu), with Löwdin's projections of the states", "program": "dft", "known_error": "We haven't tested it with a U on an f shell, and without a U another choice of orbitals often changes a share by 10 to 60% of itself, and typically moves a centre by 0.1 eV, or by 0.3 for an early metal's d and 0.7 for a metal's p."}, "notes": ["The DFT code projects the states on free atoms' orbitals, made orthogonal by Löwdin's method, and our own script averages over energy, so counts and shares are approximate.", "A shell's centre is the mean energy of the middle 80% of its filled states, over all its element's atoms, and its marks are the means around their 10% and 90% points. Its count includes its share of the bonds, so a formally empty shell has one too.", "Energies are from the valence-band top, and states are counted down to −12 eV, or −17 for Rb 4p, Pu 6d, Br 4p and Cl 3p. A shell may have gaps between its marks, so its centre is a mean and needn't be a level. Weight in a distant band can pull a mark far out, and the centre too.", "The U lowers the filled states of the shell that it acts on and raises the empty ones, so these figures depend on its size.", "In reality the 5f states of Pu are much changed by spin–orbit coupling and by correlation, which are left out, so their figures are only a rough guide.", "The shares of the highest filled and the lowest empty state are means over any states that are degenerate with them. Those within 0.3 eV can differ, since a flatter band nearby can outweigh that state.", "The rest of the states lies in shells that aren't named, such as most elements' outer s, or in no orbital, as between the atoms. Most metals' empty p shells aren't projected on, so their neighbours' counts and shares take in part of that weight.", "The d shell of Pu is wide enough to take in part of the neighbours' states, so its weight in the filled states can be too high.", "These states are calculated without spin–orbit coupling, which would split Br 4p and Rb 4p.", "The remaining notes are on the crystal's structure and ground state.", "r²SCAN+U can choose the wrong magnetic order, or give one to a crystal that really has none."], "caution": "The crystal's structure or ground state is in some doubt; see the notes after the results.", "values": {"filled_shells": {"Rb 4p": {"electrons_per_atom": 6.0, "centre_eV": -9.12, "lower_mark_eV": -9.1, "upper_mark_eV": -9.1}, "Pu 6d": {"electrons_per_atom": 2.3, "centre_eV": null, "lower_mark_eV": null, "upper_mark_eV": -1.7}, "Pu 5f": {"electrons_per_atom": 4.9, "centre_eV": -1.59, "lower_mark_eV": -2.3, "upper_mark_eV": -0.4}, "Br 4p": {"electrons_per_atom": 5.4, "centre_eV": -1.01, "lower_mark_eV": -2.1, "upper_mark_eV": -0.4}, "Cl 3p": {"electrons_per_atom": 5.4, "centre_eV": -1.63, "lower_mark_eV": -2.6, "upper_mark_eV": -0.6}}, "shares_within_0.3_eV_of_the_valence_band_top_percent": {"Br 4p": 45, "Pu 5f": 32, "Cl 3p": 21, "the rest": 2}, "shares_within_0.3_eV_of_the_conduction_band_bottom_percent": {"Pu 5f": 86, "Cl 3p": 7, "Br 4p": 6, "the rest": 1}, "shares_of_the_highest_filled_state_percent": {"Br 4p": 42, "Pu 5f": 34, "Cl 3p": 23, "the rest": 1}, "shares_of_the_lowest_empty_state_percent": {"Pu 5f": 94, "Cl 3p": 4, "Br 4p": 1, "the rest": 1}, "other_spins_edge_below_the_valence_band_top_eV": 0.37, "other_spins_edge_above_the_conduction_band_bottom_eV": 1.1, "top_and_bottom_have_opposite_spins": false}, "structure": {"cell": {"a": 13.021, "b": 7.37, "c": 7.613, "beta": 123.32}, "sites": [["Rb", "4i", 0.2394, 0, 0.7126], ["Pu", "2a", 0, 0, 0], ["Br", "4i", 0.2522, 0, 0.1886], ["Cl", "8j", 0.0339, 0.2431, 0.2746]], "relaxed_in": "r²SCAN+U (U = 1 eV on Pu)", "starting_structure": "a calculated one from the Alexandria database"}, "ground_state": {"method": "r²SCAN+U", "program": "dft", "energy_above_hull_meV_per_atom": 4, "magnetic_order": "ferromagnetic", "kind_of_order_is_decided_in_this_method": false}, "notes_on_the_results": {"notes": ["Part of Pu 6d lies far down, among the s bands, which pull its lower mark down to −13.9 eV, and can pull its centre too, which comes out at −4.59 eV, so neither is given as a value.", "The highest energy at which Rb 4p holds most of the states is −9.09 eV, and the next band begins 6.00 eV above that.", "The remaining notes are on the crystal's structure and ground state.", "The crystal's relaxation moved far from the starting structure.", "The crystal's relaxation began in space group I4/mmm with 9 atoms in the primitive cell, and didn't keep that symmetry.", "The ground state's moments on plutonium are the spins alone, without the orbital moments that spin–orbit coupling brings. The real moments on plutonium, and their order, may be quite different, or they may vanish.", "The magnetic order is undecided, since the lowest states are too close to rank with confidence. The spins lie 7.4 Å or more apart and hardly couple, so they would be paramagnetic at all but the lowest temperatures.", "The electrons with a U may settle in several states, and this is the lowest that a search found in this cell. An order of f orbitals can distort a crystal far more here than it really does."]}, "run_times": {"this_property": ["r²SCAN+U single point with density of states (9 atoms, 100 k-points, 900-point k-mesh for the density of states, spin-polarised): 60 s on 16 vCPUs (Intel Xeon)."]}}